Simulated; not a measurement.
{"formula": "PbTe", "space_group": "Fm-3m", "property": "large polarons", "method": {"name": "r²SCAN+rVV10, by Fröhlich's model and Feynman's solution of it, from the band masses, the Born charges and the vibrations at Γ, with the response to a field in r²SCAN", "program": "dft", "known_error": "In our tests on six simple semiconductors and halides, the electrons' coupling lay within 20% of the value that follows from measurements in five (listed by Devreese, arXiv:cond-mat/0004497) and was half of it in CuCl (whose measured phonon we took from memory), and holes, edges of d or f bands and compounds of Pb, Bi or Po weren't tested."}, "notes": ["Spin–orbit coupling is left out. Where the edge is made of the p, d or f levels of Pb or Te, it can change a mass severalfold, and the other values change with the mass.", "Masses are in electron masses, at the polar phonons' energy from each band edge, and α is the Fröhlich coupling. The model leaves out short-range forces, which can trap a carrier whatever its α.", "The remaining notes are on the crystal's structure and ground state.", "The ground state's two gaps alone don't show whether spin–orbit coupling has inverted the bands.", "Without spin–orbit coupling, the gap in r²SCAN+rVV10 of a compound of Pb, Bi or Po can be far wider than the real one, as it is in PbTe and Bi₂Te₃.", "With spin–orbit coupling a gap in r²SCAN+rVV10 is usually too narrow, unless the bands are inverted, so it needn't be nearer the real one than the gap without."], "caution": "Some of these results are doubtful; see the notes after them.", "structure": {"cell": {"a": 6.492}, "sites": [["Pb", "4a", 0, 0, 0], ["Te", "4b", 0.5, 0.5, 0.5]], "relaxed_in": "r²SCAN+rVV10", "starting_structure": "a calculated one from the Materials Project"}, "values": {"electron_frohlich_coupling": 0.473, "electron_polaron_binding_meV": 7.0, "electron_polaron_mass_m_e": 0.16, "hole_frohlich_coupling": 0.434, "hole_polaron_binding_meV": 6.4, "hole_polaron_mass_m_e": 0.13, "mean_longitudinal_polar_phonon_meV": 15}, "ground_state": {"method": "r²SCAN+rVV10", "program": "dft", "energy_above_hull_meV_per_atom": 0, "magnetic_order": "none"}, "notes_on_the_results": {"notes": ["ε∞ is 23.43 and ε₀ is 278, and 1/ε∞ − 1/ε₀, as a mean over directions, is 0.0391. The longitudinal polar modes that screen most lie at about 15 meV.", "Electrons, at L: the conductivity mass is 0.15, and α uses ⟨√m⟩² = 0.16. Summed over the polar modes, α is 0.47, and with a mean phonon of 15 meV the length √(ħ/2mω) is 40.3 Å. The polaron is bound by 7.0 meV, and its mass is 0.16.", "Holes, at L: the conductivity mass is 0.11, and α uses ⟨√m⟩² = 0.13. Summed over the polar modes, α is 0.43, and with a mean phonon of 15 meV the length √(ħ/2mω) is 44.0 Å. The polaron is bound by 6.4 meV, and its mass is 0.13. With the band's anisotropy, the coupling is taken to add to the polaron's mass as α = 0.52 would in a round band. By direction and band, the masses run from about 0.081 to 0.55 or more, so one mass stands for them only roughly.", "With so narrow a calculated gap, ε∞ and a light band's mass can be far off, and the polarons' values with them.", "Spin–orbit coupling more than halves the gap in r²SCAN+rVV10, so these values, which leave it out, may be far off.", "The remaining notes are on the crystal's structure and ground state.", "The crystal's relaxation moved far from the starting structure.", "The crystal's relaxation began in space group Pnma with 8 atoms in the primitive cell, and ended within 0.03 Å of the higher symmetry of space group Fm-3m."]}, "run_times": {"this_property": ["r²SCAN+rVV10 finite-difference Γ-point phonons with their ground state (2 atoms, 7×7×7 k-mesh): 23 s on 4 vCPUs (AMD EPYC).", "r²SCAN+rVV10 finite-difference Γ-point phonons with their ground state (2 atoms, 11×11×11 k-mesh): 6 s on 16 vCPUs (AMD EPYC).", "r²SCAN DFPT permittivity and Born charges with their ground state (2 atoms, 7×7×7 k-mesh, 2,016-point k-mesh for the field's response in a reduced basis): 3.8 min on 4 vCPUs (AMD EPYC).", "r²SCAN+rVV10 single point with band energies (2 atoms, 5×5×5 k-mesh, bands at 56 k-points): 3 s on 4 vCPUs (AMD EPYC).", "Together these used 19 vCPU-minutes."]}}